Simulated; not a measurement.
{"formula": "CsFe2SnCl8", "space_group": "C2/m", "property": "a calculation that gave no result", "of": {"calculation": "a sum over the Fermi surface"}, "method": {"name": "a sum over the Fermi surface, for the crystal as relaxed in r²SCAN+U+rVV10 (U = 2.5 eV on Fe)", "program": "dft"}, "notes": ["The remaining notes are on the crystal's structure and ground state.", "r²SCAN+U+rVV10 can choose the wrong magnetic order, or give one to a crystal that really has none."], "caution": "The crystal's structure or ground state is in some doubt; see the notes after the results.", "structure": {"cell": {"a": 12.536, "b": 6.973, "c": 8.562, "beta": 111.39}, "sites": [["Cs", "2a", 0, 0, 0], ["Fe", "4i", 0.2186, 0, 0.6783], ["Sn", "2d", 0, 0.5, 0.5], ["Cl", "4i", 0.1594, 0, 0.4017], ["Cl", "4i", 0.4118, 0, 0.7757], ["Cl", "8j", 0.1456, 0.2568, 0.7673]], "relaxed_in": "r²SCAN+U+rVV10 (U = 2.5 eV on Fe)", "starting_structure": "a calculated one from the Alexandria database"}, "ground_state": {"method": "r²SCAN+U+rVV10", "program": "dft", "energy_above_hull_meV_per_atom": 163, "magnetic_order": "ferromagnetic", "kind_of_order_is_decided_in_this_method": false}, "notes_on_the_results": {"notes": ["The sums over the Fermi surface didn't settle. Its pockets are too small for the densest k-meshes that were used.", "The remaining notes are on the crystal's structure and ground state.", "The magnetic order is undecided, since the lowest states are too close to rank with confidence.", "The ground state's Fermi level lies about 0.2 eV above a gap of about 1.0 eV, with 1 electron between them for every 12 atoms, and about 0.1 eV below a gap of about 1.4 eV, with 1 hole between them for every 12 atoms.", "The crystal comes out as a metal with its U, which suits insulators: a U favours moments, and an order of charges or orbitals that would open a gap can be missed."]}, "run_times": {"this_calculation": ["r²SCAN+U+rVV10 single point with band energies, 29 runs (12 atoms, 288 k-points, spin-polarised): from 32 s (bands at 462 k-points) to 3.4 min (bands at 635 k-points) on 16 vCPUs, summing to 44 min.", "BoltzTraP2, band interpolation and Boltzmann transport, 4 runs (12 atoms, 2 bands): from 3 s (72 irreducible k-points) to 9 s (1,340 irreducible k-points) on 4 vCPUs (AMD EPYC), summing to 18 s.", "BoltzTraP2, band interpolation and Boltzmann transport, 2 runs (12 atoms, 2 bands): 32 s (3,572 irreducible k-points) and 6.5 min (10,784 irreducible k-points) on 32 vCPUs (AMD EPYC).", "Together these used 15 vCPU-hours."]}}